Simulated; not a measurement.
{"formula": "Rb3TaBr2F6", "space_group": "C2/m", "property": "effective masses", "method": {"name": "r²SCAN without spin–orbit coupling or phonons, as the bare bands' conductivity masses, averaged over each edge's carriers at 300 K", "program": "The DFT code and BoltzTraP2 26.3.1"}, "notes": ["A carrier's mass is the harmonic mean over directions.", "The distance to the next band is the least at one k-point, among the states within 0.1 eV of the edge.", "A density-of-states mass gives the effective density of states at 300 K, and can lie under the conductivity mass where a band isn't parabolic.", "Spin–orbit coupling on its heavy atoms can change the masses markedly.", "Values are capped at 50 mₑ. A heavier mass is only rough, and the interpolation's noise can make it far too light.", "The remaining notes are on the crystal's structure and ground state.", "The gap of a halide in r²SCAN is typically 25 to 35% too narrow, by our tests.", "With spin–orbit coupling a gap in r²SCAN is usually too narrow, so it needn't be nearer the real one than the gap without."], "caution": "Some of these results are doubtful; see the notes after them.", "values": {"electron_mass_mₑ": "over 50", "electron_masses_by_direction_mₑ": {"at 10° from the normal to the ab plane": "over 50", "at 10° from a": "over 50", "along b": "over 50"}, "electron_density_of_states_mass_mₑ": 23, "effective_density_of_conduction_states_at_300_K_per_cm3": 2.7e+21, "conduction_bottom_at": "Γ", "distance_to_the_next_conduction_band_eV": 0.07, "hole_mass_mₑ": 5.0, "hole_masses_by_direction_mₑ": {"along b": 2.5, "along c": 5.4, "normal to the bc plane": "over 50"}, "hole_density_of_states_mass_mₑ": 5.2, "effective_density_of_valence_states_at_300_K_per_cm3": 3e+20, "valence_top_at": "Γ", "distance_to_the_next_valence_band_eV": 0.16}, "structure": {"cell": {"a": 16.607, "b": 7.936, "c": 5.262, "beta": 93.53}, "sites": [["Rb", "2a", 0, 0, 0], ["Rb", "4f", 0.25, 0.25, 0.5], ["Ta", "2d", 0, 0.5, 0.5], ["Br", "4i", 0.1975, 0, 0.992], ["F", "4i", 0.3869, 0, 0.5576], ["F", "8j", 0.0187, 0.3265, 0.7463]], "relaxed_in": "r²SCAN", "starting_structure": "a calculated one from the Alexandria database"}, "ground_state": {"method": "r²SCAN", "program": "dft", "energy_above_hull_meV_per_atom": 63, "magnetic_order": "none"}, "notes_on_the_results": {"notes": ["Electrons, whose edge lies at Γ: 180 mₑ at 10° from the normal to the ab plane, 330 at 10° from a and 420 along b, with a harmonic mean of 280. Their density-of-states mass, with all bands and valleys, is 22.7 mₑ. At the edge's own wavevector, the next band lies 0.09 eV higher. Among the states within 0.1 eV of the edge, that vertical distance falls to about 0.07 eV.", "Holes, whose edge lies at Γ: 2.48 mₑ along b, 5.36 along c and 110 normal to the bc plane, with a harmonic mean of 5.01. Their density-of-states mass, with all bands and valleys, is 5.24 mₑ. At the edge's own wavevector, the next band lies 0.29 eV lower. Among the states within 0.1 eV of the edge, that vertical distance falls to about 0.16 eV."], "on_the_method": {"known_error": "We have no test on bands as narrow as its electrons' and holes', whose masses depend strongly on the functional, and whose real carriers often hop as small polarons."}}, "run_times": {"this_property": ["r²SCAN single point with band energies (12 atoms, 24 k-points, bands at 48 k-points): 24 s on 4 vCPUs (Intel Xeon).", "r²SCAN single point with band energies, 4 runs (12 atoms, 24 k-points): from 11 s (bands at 201 k-points) to 19 s (bands at 320 k-points) on 16 vCPUs (Intel Xeon), summing to 60 s.", "BoltzTraP2, band interpolation and Boltzmann transport (12 atoms, 7 bands, 314 irreducible k-points): 4 s on 4 vCPUs (AMD EPYC).", "Together these used 18 vCPU-minutes."]}}